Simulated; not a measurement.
{"material": "P2₁/c La₂SiO₅(010) on P6₃/mmc Ru(0001)", "what": "A dielectric film's permittivity, and the inverse capacitance of its ideal interface, calculated in r²SCAN+rVV10", "check_against_measurements": "The interface capacitance from this method failed its check against measurements, so it is only an ideal, abrupt interface's and shouldn't be taken for a real device's. On six measured capacitors it did worse than guessing, being about 60 m²/F too low for two of amorphous Al₂O₃, for which sapphire stood in, and from 7 too low to 9 too high for the others. The permittivities were far better than guessing, but also missed the bars that were set beforehand: the static one through a few crystals with soft modes, and the electronic one narrowly.", "cell": {"method": "Both lattices are from r²SCAN+rVV10 in VASP, and the electrode is strained to fit the film. This is the pair's smallest fit, whose faces needn't be those that would grow. The learned potential PET-MAD, with D3's dispersion, relaxed 32 placings and chose the endings and how the two lie. r²SCAN+rVV10 in our DFT code then relaxed the stack to 0.01 eV/Å, within any symmetry that it nearly had, and with the electrode's last 3 Å held where that potential left it. The DFT runs have no spin. It wasn't searched for unstable modes, and nothing tests whether the two would react.", "film": {"bulk_lattice_lengths_A": [9.279, 7.502, 7.012], "atoms": 112, "thickness_between_outer_atoms_A": 26.0, "plane_at_the_interface_before_relaxing": "1 O"}, "electrode": {"bulk_lattice_lengths_A": [2.699, 2.699, 4.267], "atoms": 60, "thickness_between_outer_atoms_A": 10.7, "plane_at_the_interface_before_relaxing": "10 Ru", "strain_in_the_plane": "−0.4% and −1.9%"}, "shortest_distance_across": "2.13 Å, from the electrode's Ru to the film's O"}, "definitions": "The permittivity is along the film's normal. For a film of thickness t, 1/C per area is t/(ε ε₀) plus this one interface's inverse capacitance, and a capacitor's other interface adds its own. t counts from where the film would begin if all its atoms had the density of its middle, and each Å by which that plane is moved into the film adds 11.29/ε m²/F. A negative value only means that the film acts thinner than t. The added oxide thickness is the same quantity in Å of SiO₂. The electrode's imperfect screening is included. A small part of that, the Fermi level's rise within its bands, was worked out from its levels outside the program. Here t counts from 1.69 Å above the electrode's highest atom. Our DFT code's own output counts t from the input's dielectric_boundary, midway between the two sides, and lacks that small part, so it prints another value.", "with_relaxed_ions": {"method": "r²SCAN+rVV10, on 4×3 k-points with 0.15 eV of Gaussian smearing. A charged sheet over the film draws in 3×10¹² electrons per cm², and the values come from a straight line through the potential's change in the film. The ions relax in its field, at 0 K, with the film free along its normal and in shear but clamped in its plane. Constant forces cancel those that the first relaxation left.", "program": "Our DFT code (PAW, 500 eV)", "known_error": "The permittivity was a median of 4% from measurements at room temperature, on 39 crystals, but four of the five measured above 30 came out 18 to 110% too high. The inverse capacitance failed its check, and in trials on about 40 stacks a thicker film, a tighter relaxation or an electrode's finer k-mesh moved it by up to 0.8 m²/F, but for one that then fell into another structure.", "warnings": ["Some of these results are doubtful; see the notes after them."], "errors_from_the_lines_bend_and_any_leak_alone": {"permittivity": 0.5, "inverse_capacitance_m2_per_F": 0.4}, "static_permittivity": 14.7, "inverse_interface_capacitance_m2_per_F": 0.0, "added_oxide_thickness_A": 0.0, "notes_on_the_results": {"warnings": ["The gate stack's results may be inaccurate because the permittivity varies by 3.3% near the middle of the film. Use a thicker film of one material."]}}, "with_frozen_ions": {"method": "r²SCAN+rVV10, on 4×3 k-points with 0.15 eV of Gaussian smearing. A charged sheet over the film draws in 3×10¹² electrons per cm², and the values come from a straight line through the potential's change in the film. The ions are frozen.", "program": "Our DFT code (PAW, 500 eV)", "known_error": "The permittivity was 5% too high on average, against 36 measured crystals. This inverse capacitance wasn't compared with measurements. A k-mesh twice as fine moved it by up to 0.3 m²/F on ten electrodes. VASP repeated it within 0.5 on five of the six stacks that had a value in both codes.", "errors_from_the_lines_bend_and_any_leak_alone": {"permittivity": 0.009, "inverse_capacitance_m2_per_F": 0.1}, "electronic_permittivity": 3.66, "inverse_interface_capacitance_m2_per_F": 0.9, "added_oxide_thickness_A": 0.3}, "bulk_crystal": {"method": "The dielectric response of the film's bulk crystal in r²SCAN+rVV10, along the film's normal, at 0 K and in a fixed cell", "program": "our DFT code", "known_error": "Against measurements, the electronic value was 5% too high on average (41 crystals). The static one was a median of 5% off (43), but up to 60% too high where a mode is soft, and over three times too high in rutile.", "pressure_at_this_lattice_GPa": 0.1, "static_permittivity": 14.5, "electronic_permittivity": 3.65}, "structure": {"about": "As relaxed above. The first 112 atoms are the film's.", "cell_in_the_plane_A": [[7.012, 0.0], [-2.962, 8.794]], "symbols": "O La O O La Si O O O O Si La O O La O O La O O La Si O O O O Si La O O La O O La O O La Si O O O O Si La O O La O O La O O La Si O O O O Si La O O La O O La O O La Si O O O O Si La O O La O O La O O La Si O O O O Si La O O La O O La O O La Si O O O O Si La O O La O Ru Ru Ru Ru Ru Ru Ru Ru Ru Ru Ru Ru Ru Ru Ru Ru Ru Ru Ru Ru Ru Ru Ru Ru Ru Ru Ru Ru Ru Ru Ru Ru Ru Ru Ru Ru Ru Ru Ru Ru Ru Ru Ru Ru Ru Ru Ru Ru Ru Ru Ru Ru Ru Ru Ru Ru Ru Ru Ru Ru", "positions_A": "-0.32 3.44 44.38; 0.87 5.18 43.34; -0.25 0.78 43.60; 0.95 7.50 43.58; -1.18 8.30 43.49; -0.43 2.36 43.22; -1.28 5.97 43.03; 3.22 5.10 42.76; 0.76 2.82 42.16; 5.23 2.35 42.23; 4.48 5.81 42.00; 5.09 -0.13 41.93; 2.75 0.67 41.79; 4.25 7.40 41.63; 3.03 3.10 41.33; 4.77 4.92 40.67; 1.20 4.95 40.77; -0.53 3.11 40.00; 0.89 7.49 39.95; 6.30 0.72 39.89; 1.52 -0.20 39.84; 1.04 5.93 39.50; 1.65 2.29 39.35; 4.14 2.85 39.10; -0.21 5.38 38.60; 2.28 5.91 38.42; 2.86 2.30 38.23; 2.37 8.41 38.03; -2.38 7.51 37.98; 3.03 0.72 37.88; 4.48 5.09 37.76; 2.65 3.26 36.96; -0.84 3.30 37.06; 0.98 5.10 36.30; 6.55 0.76 36.19; 1.14 7.50 36.12; -1.14 8.38 36.08; -0.65 2.34 35.78; -1.23 5.92 35.68; 3.30 5.33 35.45; 0.60 2.90 34.89; 5.14 2.31 34.68; 4.56 5.88 34.57; 5.05 -0.17 34.26; 2.78 0.71 34.22; -2.63 7.46 34.17; 2.94 3.13 34.03; 4.78 4.93 33.30; 1.28 4.94 33.31; -0.56 3.14 32.58; 0.88 7.47 32.43; 6.29 0.72 32.39; 1.54 -0.17 32.35; 1.06 5.89 32.03; 1.64 2.31 31.94; 4.12 2.90 31.71; -0.20 5.33 31.16; 2.28 5.92 30.92; 2.85 2.34 30.84; 2.37 8.40 30.52; -2.37 7.51 30.48; 3.04 0.76 30.43; 4.48 5.09 30.28; 2.64 3.29 29.56; -0.86 3.30 29.57; 0.97 5.09 28.84; 6.55 0.77 28.70; 1.13 7.51 28.64; -1.13 8.40 28.61; -0.65 2.35 28.30; -1.22 5.92 28.18; 3.31 5.32 27.97; 0.62 2.90 27.42; 5.14 2.32 27.19; 4.56 5.89 27.08; 5.05 -0.15 26.79; 2.78 0.72 26.75; -2.63 7.47 26.69; 2.94 3.13 26.56; 4.75 4.94 25.80; 1.27 4.97 25.88; -0.56 3.14 25.09; 0.89 7.51 24.98; 6.30 0.72 24.90; 1.54 -0.18 24.85; 1.06 5.93 24.61; 1.64 2.31 24.46; 4.12 2.84 24.28; -0.23 5.40 23.75; 2.27 5.93 23.50; 2.87 2.32 23.38; 2.38 8.44 23.04; -2.40 7.49 23.01; 3.01 0.76 22.91; 4.46 5.11 22.88; 2.71 3.33 22.13; -0.82 3.28 22.27; 0.92 5.11 21.50; -0.31 0.79 21.26; 1.16 7.50 21.16; -1.16 8.34 21.01; -0.58 2.39 20.93; -1.33 5.89 20.70; 3.18 5.33 20.44; 0.67 3.08 20.15; 5.11 2.25 20.00; 4.47 5.85 19.59; 5.09 -0.11 19.38; 2.88 0.66 19.36; 4.28 7.37 19.02; 2.97 2.96 19.47; 4.75 4.78 18.39; 1.60 2.44 6.00; 0.60 1.27 8.07; 1.61 2.45 10.20; 0.60 1.26 12.36; 1.60 2.44 14.48; 0.61 1.29 16.55; 6.11 1.56 6.00; 5.11 0.39 8.07; 6.11 1.57 10.20; 5.11 0.38 12.37; 6.12 1.57 14.50; 5.11 0.40 16.50; -0.39 4.20 6.00; 5.62 3.03 8.07; -0.39 4.21 10.20; 5.62 3.03 12.36; -0.39 4.21 14.50; 5.63 2.99 16.55; 0.12 6.84 6.00; -0.88 5.67 8.07; 0.12 6.84 10.20; -0.89 5.67 12.38; 0.12 6.84 14.56; -0.88 5.64 16.60; 3.60 0.68 6.00; -0.36 8.30 8.07; 3.60 0.68 10.20; -0.38 8.30 12.37; 3.59 0.67 14.47; -0.33 8.32 16.60; 4.11 3.32 6.00; 3.11 2.15 8.07; 4.11 3.33 10.20; 3.11 2.15 12.36; 4.11 3.32 14.50; 3.11 2.12 16.51; 4.63 5.96 6.00; 3.62 4.79 8.07; 4.63 5.96 10.20; 3.62 4.79 12.38; 4.63 5.97 14.52; 3.63 4.78 16.58; -1.87 8.60 6.00; 4.14 7.43 8.07; -1.87 8.60 10.20; 4.14 7.42 12.38; -1.87 8.59 14.53; 4.15 7.45 16.67; 2.12 5.08 6.00; 1.12 3.91 8.07; 2.12 5.08 10.20; 1.11 3.91 12.36; 2.11 5.08 14.50; 1.13 3.90 16.57; 2.63 7.72 6.00; 1.63 6.55 8.07; 2.64 7.72 10.20; 1.62 6.55 12.37; 2.64 7.70 14.51; 1.62 6.53 16.58"}, "run_times": ["structure search with the learned potential PET-MAD and D3 (172 atoms): 308 s on 16 vCPUs (AMD EPYC).", "r²SCAN+rVV10 relaxation of the stack in our DFT code (172 atoms): 2,329 s on 32 vCPUs (AMD EPYC).", "r²SCAN+rVV10 gating of the stack with frozen ions in our DFT code (172 atoms): 1,093 s on 32 vCPUs (AMD EPYC).", "r²SCAN+rVV10 gating of the stack with relaxed ions in our DFT code (172 atoms): 2,936 s on 60 vCPUs (AMD EPYC).", "r²SCAN+rVV10 dielectric response of the bulk crystal in our DFT code (32 atoms): 319 s on 16 vCPUs (AMD EPYC)."]}